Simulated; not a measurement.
{"formula": "K3PuCl6", "space_group": "R-3", "property": "magnetic ground state among collinear orders", "method": {"name": "r²SCAN+rVV10", "program": "dft", "known_error": "On compounds of Ce, Yb and the actinides in our tests, it told rightly whether a magnet has a net moment or is an antiferromagnet in 29 of 41, and gave moments to 30 of 43 that have no magnetic order."}, "notes": ["The moments are spins alone, and a site's is that within a sphere whose radius is about 0.4 of its atom's shortest bond.", "A label such as Pu1 counts that element's sites, in the structure's order.", "The values with spin–orbit coupling rest on a further run, with no atom moved and the spins started along c. All the others leave it out. A small change in an actinide's spin doesn't show that the coupling matters little.", "A partly filled 5f shell has several states in r²SCAN, and a calculation can end in one that is up to 0.1 eV per atom above the lowest, with another gap and another ranking of the magnetic orders.", "The moments on plutonium are the spins alone, without the orbital moment, which opposes the spin and is usually as large or larger. The real moments on plutonium, and their order, may be quite different, or they may vanish. With five 5f electrons plutonium's real moment is about 1 μB at most, and with six it is zero, so a larger spin here doesn't mean a larger real moment.", "r²SCAN puts the filled 5f levels of plutonium too high and the empty ones too low, so the real gap may be much wider than r²SCAN's, as it was by 1.5 to 2 eV in our tests of three dioxides.", "With spin–orbit coupling a gap in r²SCAN+rVV10 is usually too narrow, so it needn't be nearer the real one than the gap without."], "caution": "Some of these results are doubtful; see the notes after them.", "values": {"magnetic_order": "ferromagnetic", "kind_of_order_is_decided_in_this_method": false, "net_moment_μB_per_formula_unit": 5.0, "magnetisation_T": 0.17, "site_moments_μB": {"Pu1": 4.7, "Pu2": 4.71}, "with_spin_orbit": {"sizes_of_spin_moments_μB": {"Pu": 4.55}, "net_spin_moment_μB_per_formula_unit": 4.86}, "without_it_on_the_same_k_points": {"sizes_of_spin_moments_μB": {"Pu": 4.71}, "net_spin_moment_μB_per_formula_unit": 5.0}, "list_of_orders_from_another_structure_or_filling": [{"order": "spins opposed in all of the Pu1–Pu2 pairs at 7.51 Å and 1/3 at 7.66 Å", "energy_meV_per_magnetic_atom": -149}, {"order": "spins opposed in none of the Pu1–Pu2 pairs at 7.51 Å and 2/3 at 7.66 Å", "energy_meV_per_magnetic_atom": -149}, {"order": "spins opposed in half of the Pu1–Pu2 pairs at 7.51 Å and half at 7.66 Å", "energy_meV_per_magnetic_atom": -148}, {"order": "parallel spins", "energy_meV_per_magnetic_atom": 0}]}, "structure": {"cell": {"a": 12.527, "c": 14.996}, "sites": [["K", "18f", 0.0483, 0.2708, 0.2048], ["Pu", "3a", 0, 0, 0], ["Pu", "3b", 0, 0, 0.5], ["Cl", "18f", 0.0178, 0.1921, 0.4021], ["Cl", "18f", 0.0317, 0.1864, 0.8899]], "relaxed_in": "r²SCAN+rVV10", "starting_structure": "a calculated one from the Alexandria database"}, "ground_state": {"method": "r²SCAN+rVV10", "program": "dft", "energy_above_hull_meV_per_atom": 54}, "notes_on_the_results": {"notes": ["By their coarse meshes of k-points, the list's energies can be several meV off.", "The magnetic order is undecided, since the lowest states are too close to rank with confidence. One of them has opposed spins and no net moment, and the values are for another.", "This is the lowest state found from five collinear starts. The list's distances and energies, per Pu, are from rougher runs with fewer k-points, on the structure to which parallel spins first relaxed. With the two compared states relaxed and with the full k-points, the best other state (spins opposed in all of the pairs at 7.51 Å and all at 7.66 Å) lies within 0.1 meV per Pu of it. The list leaves out further states, from 0.0 up. In the list, the state at 0 is a metal.", "Parallel spins gain 154 meV per Pu by a distortion that changes the crystal's symmetry, to which an opposed order led, and the comparison allows for that. Much of that gain may come from another filling of the f orbitals, and not from the atoms' moves.", "A distortion to a lower symmetry strains the crystal by up to 0.2% and shifts atoms by up to 0.01 Å, which is averaged out in the structure that is given.", "The list is from before parallel spins gained 154 meV per Pu, so its differences hold much of that gain, and aren't couplings of the spins."]}}